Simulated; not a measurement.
{"material": "amorphous Al₃₄Ge₃₁Si₃₀Sr₅ oxide", "family": "silicate glasses and oxynitrides", "design": {"base": "Al", "second": "Sr", "second_percent": 5, "third": "Si", "third_percent": 30, "fourth": "Ge", "fourth_percent": 31, "nitrogen": 0}, "nominal_atomic_percent": {"Al": 12.23, "Ge": 11.15, "O": 64.03, "Si": 10.79, "Sr": 1.8}, "method": "One cell of this glass, which learned potentials quenched from the melt and DFT then relaxed. One cell's values scatter about the glass's. Springs kept the hot anions from pairing. So fast a quench leaves more disorder than a real glass has, and the composition may really crystallise or unmix. VASP then calculated the cells in r²SCAN+rVV10 at one k-point, without spin. A cell counts as relaxed if no force is over 0.15 eV/Å. A learned potential proposes how the ions follow a strain or a field, and directions in which it slides are pinned. That can leave one cell's modulus a fifth too high. The moduli are Voigt's averages, an upper bound. Neighbours are counted within 1.32 times the cation's usual distance to its three nearest anions, and their means are over the cations. The mean bond length averages each kind of bond's median. The formation energy is from the elements' crystals and molecules, whose runs had their own cutoff and k-meshes, with no correction. The electrons' responses are plain r²SCAN's. The spectrum is of independent electrons on a finer mesh, with the empty bands raised by HSE06's shift. Tauc's line is fitted where α is 30,000 to 200,000 per cm, and no gap is given where it ends well below the cells' lowest transitions. The index is at 633 nm, from ε∞ in a finite field, with that spectrum's dispersion.", "check_against_measurements": {"summary": "Against measurements on dense films and bulk glasses of oxides and oxynitrides, this method's mean error, and its root-mean-square error in a change, were: density 1% low and 5% (45 cases); Young's modulus 18% low and 21% (29 cases); index 1% high and 3% (34 cases); dielectric constant κ 3% low and 37% (76 cases); Tauc gap 13% low and 23% (31 cases, and 1 with no value). Over amorphous materials of all sorts, they were 1% high and 2% for 50 bond lengths, and 1% high and 13% for 53 coordination numbers. No formation energy or thermal conductivity was compared.", "properties": {"density": {"bar": "met", "least_change_taken_as_resolved": "12%"}, "Young's modulus": {"bar": "missed, with an error in a change of 21% (23% among films), against a bar of 11% and 64% for predicting no change", "least_change_taken_as_resolved": "26%"}, "refractive index": {"bar": "missed, with an error in a change of 4.1% among films, against a bar of 3.5% and 19% for predicting no change", "least_change_taken_as_resolved": "7%"}, "dielectric constant κ": {"bar": "missed, with an error in a change of 37% (45% among films), against a bar of 15% and 90% for predicting no change", "least_change_taken_as_resolved": "57%"}, "Tauc gap": {"bar": "missed, with an error in a change of 23%, against a bar of 9% and 39% for predicting no change", "least_change_taken_as_resolved": "26%"}, "mean bond length": {"bar": "missed, with an error in a change of 2.7% among films, against a bar of 2% and 22% for predicting no change", "least_change_taken_as_resolved": "4%"}, "mean coordination number": {"bar": "missed, with an error in a change of 13% (15% among films), against a bar of 10% and 69% for predicting no change", "least_change_taken_as_resolved": "17%"}}}, "atoms_in_the_cell": {"Al": 12, "Ge": 11, "O": 64, "Si": 11, "Sr": 2}, "density_g_per_cm3": 3.12, "youngs_modulus_gpa": 78.501, "mean_coordination": 4.361, "mean_bond_length_angstrom": 1.808, "formation_energy_ev_per_atom": -2.65, "static_dielectric_constant": 5.907, "refractive_index": 1.591, "tauc_gap_ev": 5.24, "bulk_modulus_gpa": 62.456, "shear_modulus_gpa": 30.415, "electronic_dielectric_constant": 2.492, "hse06_gap_between_levels_at_gamma_ev": 4.972, "failures": [], "structure_from_the_learned_potential": {"cubic_cell_side_angstrom": 11.202, "positions_angstrom": {"Al": [[3.949, 0.998, 3.991], [5.261, 10.983, 1.921], [7.798, 7.92, 5.683], [10.661, 10.38, 3.772], [3.365, 8.371, 2.554], [9.267, 7.952, 8.536], [8.506, 10.457, 7.852], [5.299, 3.318, 5.22], [3.33, 6.756, 9.547], [8.207, 3.017, 3.757], [2.027, 11.043, 1.723], [0.684, 7.378, 7.626]], "Ge": [[9.895, 1.497, 5.875], [9.87, 5.712, 4.107], [5.638, 5.758, 7.245], [5.226, 3.231, 2.495], [0.292, 7.829, 10.277], [8.643, 4.608, 0.374], [1.261, 2.866, 7.708], [7.415, 1.658, 1.146], [6.676, 1.299, 9.131], [4.189, 1.705, 7.547], [3.53, 9.812, 10.844]], "O": [[4.37, 6.526, 8.165], [5.011, 1.867, 9.095], [9.128, 9.926, 9.432], [7.587, 7.699, 9.459], [9.048, 4.3, 7.321], [3.904, 8.407, 9.926], [0.735, 6.86, 0.483], [6.63, 4.842, 8.363], [7.922, 6.179, 0.593], [1.598, 7.047, 9.151], [9.471, 11.034, 0.64], [4.604, 9.629, 5.68], [1.553, 1.15, 0.588], [1.287, 7.163, 6.047], [4.932, 9.237, 2.903], [8.571, 2.5, 5.353], [10.754, 4.954, 5.434], [3.542, 0.421, 2.395], [11.034, 8.59, 8.576], [2.93, 2.87, 7.135], [6.965, 9.128, 4.743], [11.201, 9.174, 4.875], [6.867, 10.98, 8.289], [7.112, 10.962, 1.675], [1.724, 4.804, 1.621], [6.528, 7.109, 6.611], [5.05, 4.815, 5.944], [11.062, 0.494, 9.858], [11.01, 6.26, 2.877], [8.48, 8.808, 7.135], [8.176, 8.726, 0.733], [4.953, 10.581, 0.201], [2.419, 8.546, 3.964], [10.452, 0.832, 4.382], [10.247, 6.546, 7.582], [1.651, 2.169, 9.28], [8.794, 6.87, 4.758], [5.664, 1.755, 1.644], [3.343, 5.615, 10.809], [0.634, 10.959, 2.634], [8.763, 4.25, 9.877], [10.38, 4.572, 0.852], [0.201, 2.168, 6.543], [9.463, 0.334, 7.028], [3.77, 11.185, 7.586], [9.161, 4.364, 3.264], [9.774, 7.216, 10.232], [8.552, 1.81, 2.48], [5.542, 0.157, 3.9], [9.221, 9.809, 2.96], [2.42, 10.816, 9.922], [0.083, 9.386, 11.071], [7.49, 1.237, 10.666], [3.524, 6.781, 1.987], [4.148, 2.758, 3.877], [7.653, 2.422, 8.25], [6.461, 3.509, 3.786], [4.397, 4.354, 1.564], [2.097, 9.464, 6.46], [2.877, 0.445, 5.179], [7.415, 3.53, 0.999], [0.55, 4.474, 7.853], [2.666, 9.424, 1.188], [5.296, 1.92, 6.222]], "Si": [[3.284, 10.488, 6.196], [1.423, 8.547, 5.22], [7.987, 3.976, 8.484], [0.312, 5.648, 1.457], [8.266, 7.491, 10.916], [3.215, 5.44, 1.184], [1.404, 0.866, 10.204], [10.214, 10.485, 10.492], [5.58, 9.766, 4.359], [10.44, 5.021, 7.012], [8.503, 10.073, 1.588]], "Sr": [[5.647, 8.828, 8.19], [11.001, 2.042, 2.249]]}}, "structure_relaxed_by_dft": {"cubic_cell_side_angstrom": 11.187, "positions_angstrom": {"Al": [[3.932, 1.001, 3.984], [5.247, 10.979, 1.916], [7.795, 7.924, 5.674], [10.644, 10.358, 3.774], [3.361, 8.357, 2.549], [9.253, 7.933, 8.526], [8.492, 10.442, 7.851], [5.288, 3.303, 5.198], [3.331, 6.749, 9.521], [8.2, 3.012, 3.758], [2.018, 11.014, 1.719], [0.682, 7.369, 7.623]], "Ge": [[9.887, 1.493, 5.876], [9.86, 5.713, 4.097], [5.636, 5.748, 7.224], [5.224, 3.222, 2.476], [0.296, 7.829, 10.267], [8.63, 4.594, 0.381], [1.265, 2.882, 7.705], [7.408, 1.635, 1.146], [6.663, 1.294, 9.127], [4.189, 1.713, 7.543], [3.525, 9.803, 10.817]], "O": [[4.367, 6.519, 8.141], [4.999, 1.875, 9.101], [9.111, 9.917, 9.427], [7.573, 7.676, 9.44], [9.033, 4.294, 7.306], [3.905, 8.395, 9.904], [0.741, 6.855, 0.486], [6.625, 4.839, 8.357], [7.907, 6.165, 0.61], [1.602, 7.046, 9.139], [9.453, 11.023, 0.656], [4.585, 9.625, 5.67], [1.553, 1.14, 0.593], [1.29, 7.142, 6.046], [4.92, 9.232, 2.894], [8.566, 2.501, 5.354], [10.744, 4.953, 5.422], [3.526, 0.414, 2.393], [11.013, 8.582, 8.566], [2.93, 2.876, 7.119], [6.954, 9.132, 4.742], [11.178, 9.148, 4.874], [6.849, 10.96, 8.272], [7.095, 10.938, 1.686], [1.733, 4.788, 1.613], [6.53, 7.099, 6.593], [5.054, 4.806, 5.918], [11.035, 0.519, 9.853], [11.013, 6.25, 2.873], [8.465, 8.8, 7.13], [8.158, 8.713, 0.734], [4.947, 10.578, 0.195], [2.419, 8.533, 3.962], [10.448, 0.824, 4.383], [10.224, 6.544, 7.571], [1.657, 2.185, 9.277], [8.799, 6.889, 4.743], [5.65, 1.734, 1.638], [3.345, 5.603, 10.776], [0.628, 10.917, 2.629], [8.768, 4.25, 9.864], [10.373, 4.559, 0.855], [0.201, 2.175, 6.548], [9.462, 0.321, 7.025], [3.758, 11.177, 7.584], [9.123, 4.377, 3.256], [9.76, 7.209, 10.23], [8.543, 1.808, 2.485], [5.526, 0.167, 3.893], [9.204, 9.787, 2.971], [2.404, 10.801, 9.896], [0.085, 9.387, 11.06], [7.49, 1.198, 10.651], [3.527, 6.77, 1.976], [4.132, 2.756, 3.86], [7.652, 2.412, 8.249], [6.455, 3.482, 3.776], [4.405, 4.346, 1.54], [2.082, 9.449, 6.458], [2.856, 0.45, 5.168], [7.396, 3.504, 0.983], [0.55, 4.489, 7.848], [2.666, 9.403, 1.181], [5.296, 1.911, 6.209]], "Si": [[3.263, 10.482, 6.194], [1.42, 8.525, 5.216], [7.98, 3.968, 8.477], [0.324, 5.635, 1.452], [8.245, 7.473, 10.904], [3.218, 5.428, 1.168], [1.401, 0.876, 10.189], [10.195, 10.485, 10.486], [5.566, 9.762, 4.354], [10.422, 5.018, 7.0], [8.485, 10.052, 1.597]], "Sr": [[5.645, 8.814, 8.169], [10.982, 2.026, 2.233]]}}, "run_times": ["melt and quench on the learned potential PET-MAD-S 1.6 (with VASP's single points, to correct its pressure), 6 runs (97 to 100 atoms): 6,940 to 15,008 s each on 4 vCPUs (AMD EPYC).", "r²SCAN+rVV10 relaxation in VASP, 6 runs (97 to 100 atoms): 411 to 1,708 s each on 16 vCPUs (AMD EPYC, Intel Xeon).", "r²SCAN response to a field in VASP, 4 runs (97 to 100 atoms): 1,351 to 2,118 s each on 16 vCPUs (AMD EPYC).", "r²SCAN response to a field in VASP (again, by damped steps, as the Born charges had missed their sum rule), 3 runs (98 to 100 atoms): 1,293 to 4,005 s each on 16 vCPUs (AMD EPYC, Intel Xeon).", "r²SCAN+rVV10 force constants in VASP, 4 runs (97 to 100 atoms): 952 to 1,746 s each on 16 vCPUs (AMD EPYC, Intel Xeon).", "r²SCAN+rVV10 elastic constants in VASP, 6 runs (97 to 100 atoms): 1,666 to 2,146 s each on 16 vCPUs (AMD EPYC, Intel Xeon).", "HSE06 levels in VASP, 4 runs (97 to 100 atoms): 167 to 208 s each on 16 vCPUs (AMD EPYC, Intel Xeon).", "r²SCAN optical spectrum in VASP, 4 runs (97 to 100 atoms): 464 to 805 s each on 16 vCPUs (AMD EPYC, Intel Xeon)."]}